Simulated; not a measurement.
{"formula": "FrCu(SO4)2", "space_group": "P-1", "property": "relaxed structure and formation energy", "method": {"name": "r²SCAN", "program": "dft", "known_error": "On oxides and halides in our tests, it missed measured formation enthalpies by 0.07 eV per atom and volumes by 1% on average."}, "notes": ["A learned potential took the relaxation's first steps, and DFT finished it. No distortion of lower symmetry was looked for, except any that an order of spins or orbitals brings, so the crystal may be unstable against one.", "The values with spin–orbit coupling rest on a further run, with no atom moved. All the others leave it out.", "The hull is built from a list of measured and predicted phases of these elements, in the same method. Most of those were relaxed by a learned potential and then loosely by DFT, which in a few left the potential's cell as it was.", "A label such as O1 counts that element's sites, in the structure's order.", "Nearly all the compounds of Fr from which the hull is built are copies of like elements' compounds, so a missing competing phase is likelier than usual.", "r²SCAN binds monovalent Cu in oxides too weakly against divalent Cu and the metal, by about 0.1 eV for each Cu atom in our test against measurement. So it makes Cu₂O unstable against CuO and Cu, though the real one is stable.", "Francium has no stable isotope, so this crystal is radioactive.", "In our tests on oxides and fluorides of Cu or Ag that is beyond divalent, the gap in r²SCAN was typically 45 to 65% narrower than HSE06's, which may itself be too wide."], "caution": "Some of these results are doubtful; see the notes after them.", "values": {"formation_energy_eV_per_atom": -1.394, "energy_above_hull_meV_per_atom": 31, "band_gap_eV": 1.16, "gap_is_direct": false, "least_direct_gap_eV": 1.19, "density_g_per_cm3": 4.26, "volume_Å3_per_atom": 15.53, "magnetic_order": "none", "formation_energy_with_spin_orbit_eV_per_atom": -1.394, "band_gap_with_spin_orbit_eV": 1.15, "least_direct_gap_with_spin_orbit_eV": 1.19, "dimensions_of_bonding": 3, "is_polar": false, "nearest_neighbours_Å": {"S–O": 1.45, "Cu–O": 1.84, "Fr–O": 3.21}, "neighbours": {"Fr": "10 O at 3.21 to 3.38 Å", "Cu": "4 O (2 at 1.84 and 2 at 1.85 Å) [CuO₄ square]", "S": "4 O (2 at 1.45, 1 at 1.51 and 1 at 1.53 Å)", "O1": "1 S at 1.51 Å and 1 Cu at 1.84 Å (S–O–Cu 134°)", "O2": "1 S at 1.53 Å, 1 Cu at 1.85 Å (S–O–Cu 127°) and 1 Fr at 3.21 Å", "O3": "1 S at 1.45 Å and 3 Fr (1 at 3.25, 1 at 3.27 and 1 at 3.32 Å)", "O4": "1 S at 1.45 Å and 1 Fr at 3.38 Å"}, "lowest_mixture_of_other_formulas": [{"formula": "CuSO4", "space_group": "Pnma", "share_of_atoms": 0.5, "formation_energy_eV_per_atom": -1.219, "structure_is_from": "the Materials Project"}, {"formula": "Fr2S2O7", "space_group": "P-1", "share_of_atoms": 0.458, "formation_energy_eV_per_atom": -1.777, "structure_is_by_analogy": true}, {"formula": "O2", "space_group": "C2/m", "share_of_atoms": 0.042, "formation_energy_eV_per_atom": -0.028, "structure_is_from": "the Materials Project"}], "energy_above_that_mixture_meV_per_atom": 31}, "structure": {"cell": {"a": 4.334, "b": 5.189, "c": 9.344, "alpha": 71.11, "beta": 85.46, "gamma": 69.74}, "sites": [["Fr", "1a", 0, 0, 0], ["Cu", "1g", 0, 0.5, 0.5], ["S", "2i", 0.409, 0.6661, 0.6889], ["O", "2i", 0.1976, 0.7176, 0.5548], ["O", "2i", 0.2458, 0.5334, 0.3277], ["O", "2i", 0.3062, 0.5069, 0.8317], ["O", "2i", 0.5927, 0.0501, 0.3192]], "relaxed_in": "r²SCAN", "before_relaxation": {"source": "a guess, made by putting other elements into another crystal's structure, with its cell estimated from like compounds, by learned potentials and a fit to DFT's volumes", "space_group": "P-1", "cell": {"a": 4.217, "b": 5.237, "c": 9.139, "alpha": 77.84, "beta": 89.49, "gamma": 75.41}, "sites": [["Fr", "1a", 0, 0, 0], ["Cu", "1g", 0, 0.5, 0.5], ["S", "2i", 0.4572, 0.6226, 0.7162], ["O", "2i", 0.203, 0.715, 0.5846], ["O", "2i", 0.2415, 0.5718, 0.3314], ["O", "2i", 0.3477, 0.4597, 0.8467], ["O", "2i", 0.4717, 0.1313, 0.2606]]}}, "notes_on_the_results": {"notes": ["The crystal's relaxation moved far from the starting structure.", "Through its 4 O, Cu shares corners with 4 S. Through its 4 O, S shares corners with 2 Cu. That count leaves out Fr.", "The formation energy is relative to bcc Fr (a calculated form, as the solid has never been made), fcc Cu, orthorhombic S₈ and O₂ molecules.", "Another structure of this formula, one built by analogy with a form of CsCuS₂O₈, in space group P-1 too, lies 1 meV per atom above the crystal, which counts as a tie, and its volume is about 2% larger.", "No lower state came from starting with parallel or opposed spins.", "The band gap is indirect, from the zone-boundary point k = (0, 0.5, 0) to Γ. The least direct gap lies at the zone-boundary point k = (0, 0.5, 0.5). Here k is in the reciprocal axes of the conventional cell."]}, "run_times": {"relaxation_and_ground_state": ["The learned potential PET-MAD, first guess at the structure, which DFT may not use (12 atoms): 11 s on 4 vCPUs (Intel Xeon).", "r²SCAN single point, 4 runs (12 atoms): from 13 s (40 k-points, light settings) to 1.9 min (60 k-points, spin-polarised) on 4 vCPUs (Intel Xeon), summing to 2.6 min.", "r²SCAN single point, 2 runs: 7 s (12 atoms, 224 k-points) and 20 s (24 atoms, 20 k-points, spin-polarised, light settings) on 16 vCPUs (AMD EPYC).", "r²SCAN relaxation, 2 runs (12 atoms): 7 s (72 k-points, 2 steps) and 49 s (60 k-points, 22 steps) on 16 vCPUs (AMD EPYC).", "r²SCAN single point with band energies (12 atoms, 72 k-points, bands at 171 k-points): 15 s on 16 vCPUs (Intel Xeon).", "r²SCAN single point with band energies (12 atoms, 72 k-points, bands at 45 k-points): 53 s on 4 vCPUs (Intel Xeon).", "r²SCAN+SOC single point with band energies (12 atoms, 40 k-points, bands at 13 k-points): 15 s on 16 vCPUs (AMD EPYC).", "Together these used 45 vCPU-minutes."]}}